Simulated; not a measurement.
{"material": "amorphous SiO₂/largely crystalline HfO₂ with an oxide layer of 75% Rb and 25% Ge", "family": "dipole layers between amorphous silica and largely crystalline hafnia", "design": {"dopant": "Rb", "codopant": "Ge", "share": 25}, "added_cations_1e14_per_cm2": {"Ge": 1.81, "Rb": 5.44}, "method": "Learned potentials made this structure. NEP89 quenched the two films, and PET-MAD relaxed them, and then, with every mass set to 25 u, melted the middle of the stack at 5000 K, held it at 3200 K for 4.5 ps, cooled it to 1400 K in 9 ps and then to 100 K, and relaxed it. r²SCAN at 500 eV (PAW, Γ point, dipole correction) then relaxed it for up to 12 steps, towards 0.12 eV/Å. Atoms tagged 0 stayed where the potentials put them, and those tagged 2 moved as one body. The undoped stacks' and crystalline oxides' values were calculated beforehand in the DFT code, with the same PAW files. A threshold shift is the vacuum step of a blank, which is the same stack with a layer of HfO₂, less this stack's.", "check_against_measurements": "This method missed its check: for six elements, differences between mean shifts were 0.32 V off, where 0.25 was allowed and predicting no change gives 0.44. That supports a large change's direction, and not its size. The other quantities are unchecked. No measured shift was compared for Ge. No measured shift was compared for Rb.", "limits": "There is no silicon channel, gate metal or fixed charge, and the layer was put at the interface by hand. The potentials have no explicit long-range electrostatics. PET-MAD's energies favour large dipoles more than r²SCAN's do, so it probably exaggerates differences between layers. The slab's free faces can set its gap. The melt's height is fixed by an assumed volume for each oxide, which the added thickness mostly repeats.", "note": "This is one small glass. Its step scatters from glass to glass by 0.6 to 1.2 V, depending on the layer, so only the mean of many is a prediction. A state's shares are as the DFT code divides it among the atoms, and another division would give other shares.", "zero_of_the_shifts": "The blank only adds HfO₂ to HfO₂, which should shift nothing, yet its vacuum step lies 0.26 ± 0.05 V from that of the stack with no layer, for an unknown cause. So the zero of these shifts is unsure by about that much, and those from the blank were mostly more negative than the measured ones.", "threshold_shift_of_all_cells_V": {"mean": -1.638, "standard_error": 0.102, "cells": 123, "mean_from_the_stack_with_no_layer": -1.373}, "r2SCAN": {"vacuum_step_hafnia_less_silica_eV": 1.337, "slab_gap_eV": 2.64, "highest_filled_state_shares": {"Si": 0.0, "O": 0.95, "Hf": 0.01, "Rb": 0.02, "Ge": 0.01}, "lowest_empty_state_shares": {"Si": 0.3, "O": 0.67, "Hf": 0.01, "Rb": 0.02, "Ge": 0.0}, "threshold_shift_V": -3.359, "largest_force_left_eV_per_angstrom": 0.091, "dopants": {"Ge": {"effective_coordination_number": 3.94, "oxygen_bond_angstrom": 1.763, "share_of_its_oxygens_on_Si": 0.0, "share_of_its_oxygens_on_Hf": 0.88}, "Rb": {"effective_coordination_number": 5.19, "oxygen_bond_angstrom": 2.884, "share_of_its_oxygens_on_Si": 0.39, "share_of_its_oxygens_on_Hf": 0.61}}, "Si_O_Si_bridges": 47, "oxygens_on_one_Si": 3, "O_O_bonds": 0}, "structure_from_the_learned_potentials": {"cell_angstrom": [10.5, 10.5, 29.0], "elements": "Si O Si O Si O Si Si O O O Si O Si O O O Si O O O O Si O Si O O O O Si O O O O O O Si Si Si Si Si O O O O O Si O O O O O O O O O Si O O O Si Si O O O Si O Si O O Si Si O O Hf Hf O O Hf O Hf O O O O Hf Hf O Hf O Hf O O Hf O O O O O Hf O Hf O O O O Hf O O O O Hf O O Hf O O Hf Hf O O Hf O Hf Hf O Hf O O O Hf O O O Hf O O O O O O Hf Hf O Rb O Rb Ge O O Rb Ge O O Rb Rb O Rb O", "tags": "010100001111110111111101100110010010111010000111100000100001010011010010121221122121122112221112211121211111221211112211122212121221221222121222111111111111111", "positions_angstrom": [[3.743, 9.258, 7.101], [5.044, 3.921, 10.662], [0.996, 9.025, 6.26], [3.405, 1.855, 10.531], [5.669, 6.847, 7.267], [3.729, 0.395, 7.314], [1.188, 6.043, 5.94], [9.689, 3.949, 5.709], [8.306, 9.627, 12.431], [1.813, 8.216, 12.74], [8.729, 4.359, 12.471], [8.747, 1.442, 9.154], [1.671, 6.991, 9.64], [1.732, 5.445, 10.174], [6.398, 7.084, 8.692], [7.316, 7.288, 12.62], [4.397, 2.512, 12.822], [7.453, 5.601, 12.655], [0.322, 4.728, 9.77], [9.025, 0.29, 10.259], [5.995, 4.828, 12.916], [2.624, 0.338, 12.589], [3.985, 4.706, 6.062], [9.22, 1.798, 12.403], [3.956, 1.119, 11.942], [5.349, 4.508, 5.136], [6.988, 3.467, 6.969], [8.736, 2.83, 10.029], [5.066, 0.04, 11.867], [10.188, 5.199, 8.374], [9.614, 4.097, 7.336], [0.206, 10.253, 12.389], [8.946, 6.193, 8.659], [3.477, 3.138, 6.3], [1.712, 5.729, 11.768], [4.702, 2.614, 8.382], [5.537, 3.475, 12.135], [8.468, 8.114, 11.852], [3.949, 3.183, 9.749], [4.295, 1.884, 6.997], [8.399, 2.977, 11.64], [2.595, 9.152, 5.952], [4.532, 5.652, 7.312], [8.241, 4.316, 5.003], [0.747, 9.041, 7.87], [2.834, 4.39, 9.59], [0.848, 6.845, 12.639], [8.117, 8.079, 10.266], [9.952, 7.443, 11.979], [8.18, 1.117, 5.965], [0.695, 7.567, 5.593], [9.844, 1.242, 7.974], [0.072, 10.287, 5.771], [0.232, 5.026, 5.122], [1.656, 9.495, 10.385], [2.716, 5.594, 5.536], [6.854, 4.629, 5.818], [5.634, 1.477, 6.185], [7.288, 1.22, 8.376], [6.861, 2.586, 11.879], [9.772, 1.103, 6.323], [9.3, 0.284, 11.869], [5.046, 8.304, 6.764], [3.22, 8.6, 8.494], [7.418, 5.611, 10.837], [7.703, 6.628, 9.616], [6.85, 6.189, 6.328], [1.726, 8.509, 9.104], [0.929, 5.877, 7.551], [10.278, 2.436, 5.525], [1.642, 9.684, 11.999], [7.044, 1.832, 6.88], [9.41, 9.814, 18.389], [3.076, 3.07, 21.984], [5.437, 1.251, 18.541], [1.828, 6.561, 23.57], [5.931, 4.816, 23.994], [10.418, 4.819, 16.388], [2.839, 10.103, 19.878], [0.681, 4.812, 23.997], [1.828, 3.064, 23.57], [4.267, 1.337, 20.338], [8.326, 3.063, 21.984], [6.661, 10.019, 18.25], [3.467, 5.944, 15.483], [9.74, 8.312, 22.466], [7.078, 3.064, 23.571], [0.447, 6.047, 13.942], [2.879, 3.07, 19.717], [0.684, 8.312, 23.991], [4.49, 8.316, 22.466], [5.605, 10.065, 22.181], [4.05, 4.75, 20.395], [9.533, 4.755, 14.669], [1.762, 8.193, 20.01], [0.683, 1.314, 23.993], [8.325, 6.567, 21.984], [9.46, 1.296, 20.267], [9.817, 1.27, 16.749], [5.478, 8.369, 18.512], [3.124, 4.817, 23.942], [8.009, 6.672, 19.73], [0.354, 6.56, 22.181], [6.95, 4.904, 19.804], [4.278, 8.33, 20.284], [1.405, 10.126, 18.33], [8.034, 10.03, 19.844], [9.484, 8.299, 20.36], [0.356, 3.064, 22.18], [3.074, 10.063, 21.983], [8.884, 3.293, 18.164], [9.741, 4.812, 22.467], [1.675, 7.669, 17.166], [6.937, 1.482, 19.892], [0.184, 1.178, 18.663], [4.564, 8.386, 16.448], [8.375, 1.317, 23.942], [1.827, 10.062, 23.568], [0.318, 8.32, 18.653], [1.757, 1.337, 20.117], [4.132, 10.182, 18.351], [9.741, 1.314, 22.466], [5.932, 1.314, 23.996], [7.076, 6.565, 23.569], [7.94, 3.267, 19.997], [3.125, 8.314, 23.941], [3.059, 6.491, 19.939], [3.124, 1.316, 23.936], [6.913, 8.351, 20.181], [8.372, 4.815, 23.939], [4.49, 4.815, 22.467], [9.531, 4.679, 20.282], [8.376, 8.315, 23.942], [8.324, 10.066, 21.985], [0.0, 4.702, 18.389], [5.604, 3.064, 22.182], [3.075, 6.564, 21.984], [5.933, 8.317, 23.993], [6.738, 2.03, 17.079], [0.352, 10.063, 22.18], [7.942, 5.791, 14.312], [4.492, 1.314, 22.465], [7.078, 10.064, 23.571], [5.604, 6.566, 22.179], [4.656, 7.707, 13.557], [1.165, 2.95, 18.312], [5.895, 4.827, 16.806], [3.306, 7.14, 16.674], [8.49, 3.124, 15.164], [6.944, 7.08, 18.034], [2.532, 10.26, 15.869], [8.42, 2.295, 16.681], [4.098, 6.652, 18.241], [1.732, 5.145, 19.323], [2.503, 3.564, 15.765], [8.065, 8.61, 15.965], [9.662, 6.615, 18.389], [5.886, 9.724, 9.64], [4.065, 2.738, 18.152]]}, "structure_after_r2SCAN": {"cell_angstrom": [10.5, 10.5, 29.0], "elements": "Si O Si O Si O Si Si O O O Si O Si O O O Si O O O O Si O Si O O O O Si O O O O O O Si Si Si Si Si O O O O O Si O O O O O O O O O Si O O O Si Si O O O Si O Si O O Si Si O O Hf Hf O O Hf O Hf O O O O Hf Hf O Hf O Hf O O Hf O O O O O Hf O Hf O O O O Hf O O O O Hf O O Hf O O Hf Hf O O Hf O Hf Hf O Hf O O O Hf O O O Hf O O O O O O Hf Hf O Rb O Rb Ge O O Rb Ge O O Rb Rb O Rb O", "tags": "010100001111110111111101100110010010111010000111100000100001010011010010121221122121122112221112211121211111221211112211122212121221221222121222111111111111111", "positions_angstrom": [[3.743, 9.258, 7.101], [5.041, 3.935, 10.654], [0.996, 9.025, 6.26], [3.35, 1.91, 10.522], [5.669, 6.847, 7.267], [3.729, 0.395, 7.314], [1.188, 6.043, 5.94], [9.689, 3.949, 5.709], [8.387, 9.58, 12.424], [1.87, 8.211, 12.719], [8.792, 4.342, 12.396], [8.75, 1.424, 9.158], [1.659, 6.998, 9.615], [1.75, 5.453, 10.151], [6.398, 7.084, 8.692], [7.492, 7.207, 12.68], [4.438, 2.498, 12.788], [7.534, 5.528, 12.72], [0.34, 4.727, 9.758], [9.034, 0.259, 10.24], [6.047, 4.796, 12.906], [2.718, 0.306, 12.556], [3.985, 4.706, 6.062], [9.242, 1.774, 12.356], [3.989, 1.141, 11.882], [5.349, 4.508, 5.136], [6.988, 3.467, 6.969], [8.77, 2.82, 9.994], [5.138, 0.122, 11.69], [10.188, 5.199, 8.374], [9.614, 4.097, 7.336], [0.276, 10.286, 12.354], [8.946, 6.193, 8.659], [3.477, 3.138, 6.3], [1.787, 5.736, 11.736], [4.702, 2.614, 8.382], [5.571, 3.467, 12.112], [8.554, 8.07, 11.842], [3.945, 3.206, 9.743], [4.295, 1.884, 6.997], [8.431, 2.958, 11.608], [2.595, 9.152, 5.952], [4.532, 5.652, 7.312], [8.241, 4.316, 5.003], [0.747, 9.041, 7.87], [2.851, 4.421, 9.527], [0.904, 6.844, 12.606], [8.109, 8.057, 10.277], [10.066, 7.461, 11.848], [8.18, 1.117, 5.965], [0.695, 7.567, 5.593], [9.844, 1.242, 7.974], [0.072, 10.287, 5.771], [0.232, 5.026, 5.122], [1.693, 9.51, 10.373], [2.716, 5.594, 5.536], [6.854, 4.629, 5.818], [5.634, 1.477, 6.185], [7.288, 1.22, 8.376], [6.889, 2.586, 11.814], [9.772, 1.103, 6.323], [9.344, 0.258, 11.854], [5.046, 8.304, 6.764], [3.22, 8.6, 8.494], [7.404, 5.592, 10.827], [7.699, 6.608, 9.631], [6.85, 6.189, 6.328], [1.728, 8.518, 9.109], [0.929, 5.877, 7.551], [10.278, 2.436, 5.525], [1.701, 9.679, 11.993], [7.044, 1.832, 6.88], [9.609, 9.492, 18.2], [3.275, 2.717, 21.808], [5.646, 0.899, 18.351], [2.026, 6.209, 23.395], [6.13, 4.464, 23.818], [10.636, 4.541, 16.257], [3.032, 9.75, 19.707], [0.88, 4.46, 23.821], [2.027, 2.712, 23.394], [4.462, 1.004, 20.139], [8.525, 2.711, 21.809], [6.864, 9.674, 18.08], [3.594, 5.64, 15.264], [9.938, 7.959, 22.29], [7.277, 2.712, 23.395], [0.428, 6.043, 13.869], [3.108, 2.704, 19.545], [0.882, 7.96, 23.815], [4.689, 7.964, 22.29], [5.804, 9.713, 22.005], [4.246, 4.392, 20.198], [9.643, 4.615, 14.642], [1.962, 7.845, 19.804], [0.882, 0.962, 23.818], [8.524, 6.215, 21.808], [9.651, 0.956, 20.077], [10.026, 0.956, 16.525], [5.683, 8.023, 18.36], [3.323, 4.465, 23.767], [8.213, 6.341, 19.559], [0.552, 6.208, 22.005], [7.166, 4.563, 19.618], [4.477, 7.971, 20.105], [1.608, 9.793, 18.153], [8.247, 9.689, 19.677], [9.671, 7.976, 20.169], [0.555, 2.712, 22.004], [3.273, 9.711, 21.807], [9.072, 2.956, 17.973], [9.939, 4.46, 22.292], [1.858, 7.369, 16.944], [7.13, 1.163, 19.687], [0.388, 0.842, 18.488], [4.755, 8.061, 16.223], [8.574, 0.965, 23.766], [2.026, 9.71, 23.392], [0.516, 7.984, 18.462], [1.947, 0.985, 19.935], [4.338, 9.827, 18.179], [9.94, 0.962, 22.291], [6.131, 0.962, 23.82], [7.275, 6.213, 23.394], [8.146, 2.923, 19.833], [3.324, 7.962, 23.765], [3.274, 6.145, 19.769], [3.323, 0.964, 23.76], [7.099, 8.01, 20.004], [8.571, 4.463, 23.763], [4.689, 4.463, 22.291], [9.744, 4.317, 20.112], [8.574, 7.962, 23.767], [8.523, 9.713, 21.809], [0.208, 4.369, 18.27], [5.803, 2.712, 22.006], [3.274, 6.212, 21.808], [6.132, 7.965, 23.817], [6.946, 1.644, 16.823], [0.55, 9.711, 22.005], [7.99, 5.616, 14.358], [4.691, 0.962, 22.289], [7.277, 9.712, 23.396], [5.803, 6.214, 22.003], [4.713, 7.403, 13.475], [1.373, 2.619, 18.151], [6.074, 4.51, 16.698], [3.484, 6.829, 16.48], [8.695, 2.906, 15.002], [7.152, 6.749, 17.852], [2.831, 10.021, 15.796], [8.629, 1.985, 16.49], [4.281, 6.334, 18.035], [1.931, 4.855, 19.122], [2.678, 3.227, 15.64], [8.162, 8.554, 15.839], [9.868, 6.273, 18.235], [5.956, 9.684, 9.578], [4.264, 2.374, 17.939]]}, "run_times": ["melt and quench of 2 cells with the learned potential PET-MAD, 64 runs (159 atoms): 2,054 to 6,371 s each on 4 vCPUs (AMD EPYC, Intel Xeon).", "r²SCAN relaxation, 125 runs (159 atoms): 105 to 773 s each on 16 vCPUs (AMD EPYC, Intel Xeon).", "HSE06 single point, 4 runs (159 atoms): 440 to 1,208 s each on 16 vCPUs (AMD EPYC, Intel Xeon)."]}